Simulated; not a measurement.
{"formula": "CdTe", "space_group": "F-43m", "property": "a dopant's or impurity's charge states, levels and formation energy", "of": {"defect": "Mn on Cd's site"}, "series": ["Guests on Cd's site in CdTe (F-43m)", "Mn on Cd's site in different crystals"], "results": {"r²SCAN+rVV10": {"method": {"name": "r²SCAN+rVV10 supercell at one k-point, searched from several starting structures in PBEsol, corrected for its size, and set against HSE06's band edges, with the energies of the states that are stable or nearly so from a larger supercell of 128 atoms", "program": "VASP 6.6.1 for the supercells and the alignment of the band edges, and our DFT code for the host's permittivities, gap in HSE06 and competing phases, with our own scripts for the search, the relaxations and the size correction", "known_error": "As it's run here, against 45 measured levels of 3d metals on a site (19 in Si or Ge), this method was 0.21 eV off on average, or 17% of the gap (101% at worst), and mostly too high, where guessing mid-gap is 24% off. Any that it didn't find in the gap (8) count as at its edge. That missed our pass mark, since it often mistook the change from one guest to another. As it's run here, 30 levels of 3d metals were 0.19 eV from measured ones on average, or 22% of their mean depth, and mostly too high. Any that it didn't find in the gap (1) count as at its edge. The tests of the method as it's run here weren't blind: the calculation, and our rules for which values count, were refined after results on those cases had been seen, though nothing was fitted to them. With earlier builds and no larger supercell, a blind test passed our mark on 28 levels of Ti to Cu, nearly all in tetrahedral semiconductors, whose depths were 0.18 eV from measured ones on average (21% of the mean depth), though both in gaps of over 3.5 eV were 0.8 eV too high. Formation energies were checked only for 8 interstitial 3d metals in Si, and were 0.43 eV (16%) from measured ones on average, and mostly too low.", "formation_energies": "They are VASP's, all raised by 0.01 eV, which is our DFT code's difference from it on single points at a charge of 0, each with its own elements. That is because VASP's PAW files here are lighter."}, "values": {"host_band_gap_in_HSE06_eV": 1.57, "stable_charges": [0], "transition_levels": [], "formation_energy_with_fermi_level_at_valence_band_top_eV": {"0": 0.09}, "formation_energy_with_fermi_level_in_mid_gap_eV": 0.09, "growth_for_these_energies": {"favours_the_defect": "most", "chemical_potentials_from_elements_at_0_K_eV": {"Mn": -0.23, "Cd": 0.0}, "in_equilibrium_with": ["solid MnTe from our own calculations"]}, "unpaired_electrons": {"0": 5}}, "bader_charges": {"method": "Bader's partition of r²SCAN+rVV10's density in our DFT code, on VASP's structures and spins, in units of e. They are usually much smaller than formal charges.", "by_the_cell's_charge": {"0": {"guest": 0.99, "atom_that_it_replaces": 0.61, "nearest_neighbours": [{"element": "Te", "count": 4, "mean_charge": -0.71, "in_the_perfect_crystal": -0.61}]}}}, "second_code": {"method": "Our DFT code repeated the stable states in r²SCAN+rVV10 as single points on VASP's structures and spins, with its own PAW files and its own energies of the elements. It then searched each for a lower electronic state, with the spin free and the atoms held. The structures, the band edges, any change in a larger supercell and any hydrogen-like estimate are taken from the first calculation, so those aren't checked.", "formation_energy_from_the_elements_in_mid_gap": {"VASP_eV": -0.15, "dft_eV": -0.14, "difference_as_percent": 9.2}, "search_by_charge": {"0": "It found no state more than 0.05 eV lower."}}}, "HSE06": {"method": {"name": "HSE06 supercell at one k-point, with the atoms relaxed from where r²SCAN+rVV10 left them after a search in PBEsol, and corrected for its size, with r²SCAN+rVV10's changes of energy in a larger supercell of 128 atoms", "program": "Our DFT code, after the semilocal runs in VASP 6.6.1, with our own scripts for the search, the relaxations and the size correction", "known_error": "As it's run here, against 45 measured levels of 3d metals on a site (19 in Si or Ge), this method was 0.18 eV off on average, or 16% of the gap (101% at worst), where guessing mid-gap is 24% off. Any that it didn't find in the gap (7) count as at its edge. That missed our pass mark, since it often mistook the change from one guest to another. As it's run here, 30 levels of 3d metals were 0.18 eV from measured ones on average, or 21% of their mean depth. Any that it didn't find in the gap (5) count as at its edge. The tests of the method as it's run here weren't blind: the calculation, and our rules for which values count, were refined after results on those cases had been seen, though nothing was fitted to them."}, "values": {"host_band_gap_eV": 1.58, "stable_charges": [0], "transition_levels": []}}, "DD-RSH-CAM": {"method": {"name": "DD-RSH-CAM supercell at one k-point, with the atoms relaxed from where r²SCAN+rVV10 left them after a search in PBEsol, and corrected for its size, with r²SCAN+rVV10's changes of energy in a larger supercell of 128 atoms", "program": "Our DFT code, after the semilocal runs in VASP 6.6.1, with our own scripts for the search, the relaxations and the size correction", "known_error": "As it's run here, against 42 measured levels of 3d metals on a site (19 in Si or Ge), this method was 0.23 eV off on average, or 19% of the gap (89% at worst), where guessing mid-gap is 24% off. Any that it didn't find in the gap (7) count as at its edge. That missed our pass mark, since it often mistook the change from one guest to another. It gave no value for 3 more. As it's run here, 27 levels of 3d metals were 0.44 eV from measured ones on average, or 51% of their mean depth. We count that as a miss. Any that it didn't find in the gap (7) count as at its edge. It gave no value for 3 more, which may be the harder ones. The tests of the method as it's run here weren't blind: the calculation, and our rules for which values count, were refined after results on those cases had been seen, though nothing was fitted to them."}, "values": {"host_band_gap_eV": 1.96, "stable_charges": [0], "transition_levels": []}}}, "agreement": "The functionals r²SCAN+rVV10, HSE06 and DD-RSH-CAM agree that this defect stays neutral, with no donor or acceptor level. These results aren't independent: the hybrids start from r²SCAN+rVV10's structures and spins, or from each other's, and try no other charge, and r²SCAN+rVV10 takes HSE06's band edges.", "formation_energy_from_the_elements_in_mid_gap": {"about": "The guest comes from its element at 0 K, and any atom that it replaces returns to its own, so no compound limits their chemical potentials. The Fermi level is in the middle of HSE06's gap, and each method has its own lowest charge there. The elements have r²SCAN's structures and magnetic orders in each method, but for weak moments and moves worth under 0.05 eV, and any change that r²SCAN found in a larger supercell is added in each. Unless it's noted otherwise, the r²SCAN and rev-vdW-DF2 values are VASP's, shifted by our DFT code's difference from it on single points in r²SCAN. The HSE06 value comes from the same code and supercells as its levels, with no dispersion forces. The rev-vdW-DF2 value comes from single points in VASP on r²SCAN's structures and spins, at each charge within 0.5 eV of the lowest in r²SCAN. HSE06's and rev-vdW-DF2's formation energies haven't been checked against measurements. HSE06's value rests on elemental Mn, and a hybrid is poorly suited to a magnetic metal.", "r²SCAN+rVV10": {"program": "VASP, shifted towards our DFT code", "charge": 0, "energy_eV": -0.14}, "HSE06": {"program": "our DFT code", "charge": 0, "energy_eV": -0.83, "by_charge_with_fermi_level_at_valence_band_top_eV": {"0": -0.83}}, "rev-vdW-DF2": {"program": "VASP, shifted towards our DFT code", "charge": 0, "energy_eV": 0.53}, "agreement": {"on_the_sign": "they disagree", "spread_eV": 1.36, "spread_as_percent_of_the_mean_size": 272}}, "explaining_quantities": {"about": "These are for the first supercell, and the charges that came out stable, except those whose energy is only an estimate. Each functional relaxes from the last one's structure, and stops once it's predicted to gain under 8 meV more (16 in r²SCAN, after its first step), so distances may be a few hundredths of an Å off its own minimum, or still the last one's. One k-point can split bonds that should be equal, by as much as 6% for a soft centre in a narrow gap, and so a splitting of that size doesn't show a real distortion. A guest's move off its site may be false too. Orbitals are Kohn–Sham ones at the supercell's one k-point, which misses the band edges, and count from that functional's own valence-band top with no correction for the cell's charge, so they aren't transition levels. The nearest atoms needn't all be bonded.", "host_band_edges_on_r²SCAN+rVV10's_structure_with_the_mean_potentials_aligned": {"r²SCAN+rVV10": {"valence_band_top_eV": 0.0, "conduction_band_bottom_eV": 1.17}, "HSE06": {"valence_band_top_eV": -0.25, "conduction_band_bottom_eV": 1.32}}, "host_static_permittivity_in_r²SCAN_principal_values": [10.4, 10.4, 10.4], "r²SCAN+rVV10": {"moments_and_shares": "within VASP's atomic spheres", "nearest_atoms_of_the_replaced_atom_Å": {"Te": [2.81, 2.82, 2.83, 2.83]}, "by_charge": {"0": {"nearest_atoms_Å": {"Te": [2.74, 2.74, 2.74, 2.74]}, "guest_off_its_site_Å": 0.05, "largest_move_of_a_host_atom_Å": 0.11, "the_cell's_moment_μB": 5, "moment_on_the_guest_μB": 4.38, "highest_filled_orbital": {"eV": -0.01, "percent_on_the_guest": 5}, "lowest_empty_orbital": {"eV": 2.05, "percent_on_the_guest": 22}}}}, "HSE06": {"moments_and_shares": "Hirshfeld's and Voronoi's, in our DFT code", "nearest_atoms_of_the_replaced_atom_Å": {"Te": [2.81, 2.82, 2.83, 2.83]}, "by_charge": {"0": {"nearest_atoms_Å": {"Te": [2.76, 2.76, 2.76, 2.76]}, "guest_off_its_site_Å": 0.05, "largest_move_of_a_host_atom_Å": 0.08, "the_cell's_moment_μB": 5, "moment_on_the_guest_μB": 4.65, "highest_filled_orbital": {"eV": -0.08, "percent_on_the_guest": 2}, "lowest_empty_orbital": {"eV": 2.55, "percent_on_the_guest": 3}}}}, "DD-RSH-CAM": {"moments_and_shares": "Hirshfeld's and Voronoi's, in our DFT code", "nearest_atoms_of_the_replaced_atom_Å": {"Te": [2.81, 2.82, 2.83, 2.83]}, "by_charge": {"0": {"nearest_atoms_Å": {"Te": [2.79, 2.79, 2.79, 2.79]}, "guest_off_its_site_Å": 0.04, "largest_move_of_a_host_atom_Å": 0.05, "the_cell's_moment_μB": 5, "moment_on_the_guest_μB": 4.79, "highest_filled_orbital": {"eV": -0.09, "percent_on_the_guest": 1}, "lowest_empty_orbital": {"eV": 2.96, "percent_on_the_guest": 1}}}}}, "structure": {"host": {"relaxed_in": "r²SCAN+rVV10", "relaxed_by": "our DFT code", "cell": {"a": 6.517}, "sites": [["Cd", "4a", 0, 0, 0], ["Te", "4c", 0.25, 0.25, 0.25]], "starting_structure": "a measured one from the Crystallography Open Database"}, "defect_in_r²SCAN+rVV10": {"supercell_vectors_Å": [[9.775, 0.0, -9.775], [0.0, 9.775, -9.775], [9.775, 9.775, 0.0]], "the_16_nearest_atoms_from_the_guest_by_charge_Å": {"0": [["Te", 1.56, 1.61, 1.57], ["Te", -1.58, -1.56, 1.6], ["Te", -1.56, 1.62, -1.57], ["Te", 1.59, -1.56, -1.59], ["Cd", -3.24, -3.2, 0.01], ["Cd", 3.25, -3.2, 0.01], ["Cd", 0.0, -3.2, -3.25], ["Cd", 0.01, -3.2, 3.26], ["Cd", -3.24, 0.08, -3.24], ["Cd", -3.23, 0.06, 3.25], ["Cd", 3.24, 0.06, -3.24], ["Cd", 3.25, 0.08, 3.25], ["Cd", -3.24, 3.3, -0.01], ["Cd", 3.24, 3.3, 0.02], ["Cd", 0.0, 3.31, -3.25], ["Cd", 0.02, 3.3, 3.25]]}}}, "notes": {"on all the methods": ["Charges from +3 to −1 were calculated, in a supercell of 54 atoms whose images lie 13.8 Å apart. There, at one mean-value k-point, away from Γ, VASP relaxed 32 defect structures with PBEsol, and then, with r²SCAN+rVV10, the best at each charge that the defect held. A relaxation stops, often at its first step in the second functional, once it is predicted to gain under 4 meV more in the first or 8 meV in the second (16 after its first step), and that gain is counted. One that runs out of steps may have up to 50 meV left. The size correction (after Kumagai and Oba) uses a static permittivity of 10.4. Of the structures in PBEsol, 4 began from random distortions, at a charge of 0. Where PBEsol left other forms near the best there, the lowest few were relaxed in r²SCAN+rVV10 too. That stage found no clearly lower state that is counted.", "Only the nearest neighbours are listed, so longer bonds may be left out.", "Every value leaves out spin–orbit coupling, which in r²SCAN+rVV10 narrows the host's gap by 0.26 eV (22%).", "The host was relaxed with its symmetry kept. On a coarser k-mesh that both codes took, VASP's gap with the supercell's PAW files differs from our DFT code's in HSE06 by −0.092 eV (−5.8%), and in DD-RSH-CAM by −0.060 eV (−3.1%). The conduction-band bottom is set by our DFT code's gap, so depths below it from VASP's cells would change by as much against VASP's own.", "DD-RSH-CAM's share of exact exchange comes from the electronic permittivity in r²SCAN, and wasn't made self-consistent. Fitted to the screening in the random-phase approximation on r²SCAN's bands, its inverse range is 1.14 Å⁻¹.", "The search can still miss a lower structure. In 91 settled defects of a random sample, twelve further random starting structures at each charge that they held lowered the least energy at some Fermi level by over 0.1 eV in 11, in r²SCAN's first supercell. The median of those falls was 0.4 eV (17% of the gap), and the largest 1.9 eV. Counting unstable charges too, 27 of 424 states fell by over 0.1 eV. This record's values include no such further random structures.", "These energies rest on one k-point, even in the larger supercell. ", "To scale any error here, 0.1 eV is 6.3% of this crystal's gap in HSE06. The tests and other runs of ours that the methods' notes cite mostly used earlier builds of the programs."], "on r²SCAN+rVV10": ["Aligned by the mean electrostatic potential, HSE06's valence-band top lies 0.25 eV below r²SCAN+rVV10's, and its conduction-band bottom 0.15 eV above r²SCAN+rVV10's, whose gap is 1.17 eV with the supercell's settings. Unless it is said below, a deep level stays put while those edges move, so its depth changes by that edge's shift.", "With r²SCAN+rVV10, VASP also relaxed the states that are stable or nearly so in a larger supercell, of 128 atoms whose images lie 18.4 Å apart, and corrected them likewise. That changed their energies by 0.00 eV at 0. Relaxations with four k-points were also run there, but one of them didn't finish, moved the far atoms too or let a carrier into a band, so these energies are the one k-point's. The results include those changes, while the structures are the first cell's. Any other charge takes the change of the nearest one that was repeated. Counting from the valence-band top, the first cell alone gave no level in the gap.", "The defect is neutral at every Fermi level, with no level in the gap.", "At a charge of 0, with five unpaired electrons and 98% of the atoms' spin on one Mn, it has 4 Te at 2.74 Å, where Cd had 4 Te at 2.82 Å.", "Where Mn has a partly filled d or f shell, its levels are less sure, since r²SCAN misplaces such a shell.", "No formation energy is given at a charge of +3, +2 or +1, where the spin that lay lowest in PBEsol had some of its charge in a band, so that the one that was kept may be an excited state.", "The chemical potentials rest on energies at 0 K in r²SCAN+rVV10, by our DFT code, of the elements, the host and any competing phases, each relaxed within its symmetry and searched for lower magnetic states in small cells. Those phases were picked from lists of known and predicted crystals by earlier calculations and learned potentials' estimates, so one may have been missed. Unmeasured cells that seem to be only the host with a little of the guest weren't counted.", "The formation energy depends only on the difference between the two chemical potentials, and other pairs may give the same."], "on HSE06": ["Our DFT code then relaxed the perfect cell and seven of the defect's structures in HSE06, on the same lattice but without dispersion forces. The perfect cell's atoms hardly moved. The valence-band top is the perfect cell's highest level, moved by HSE06's step from its k-point to the true top, and the gap of 1.6 eV is HSE06's by our DFT code.", "At each structure's end our DFT code searched for a lower electronic state, with the net spin free. The atoms were held in that search, so it can miss a state that is lower only once they have moved. For the states that count it found none more than 0.03 eV lower.", "With r²SCAN+rVV10, VASP also relaxed the states that are stable or nearly so in a larger supercell, of 128 atoms whose images lie 18.4 Å apart, and corrected them likewise. That changed their energies by 0.00 eV at 0. Relaxations with four k-points were also run there, but one of them didn't finish, moved the far atoms too or let a carrier into a band, so these energies are the one k-point's. HSE06 wasn't run in that cell, and its energies at those charges are given the same changes. Any other charge takes the change of the nearest one that was repeated.", "The defect is neutral at every Fermi level, with no level found in the gap. No positive state was found to be stable in the gap. No negative state was found to be stable in the gap.", "Counting from the valence-band top, the study from r²SCAN+rVV10's energies, in the same gap, has no level in the gap.", "At a charge of 0, with five unpaired electrons and 93% of the atoms' spin on one Mn, it has 4 Te at 2.76 Å, where Cd had 4 Te at 2.82 Å.", "In HSE06 some of the charge is in a band at a charge of +3, +2 and +1, so those are left out.", "The defect's own relaxation in HSE06 gained 0.01 eV at 0.", "Where Mn has a partly filled d or f shell, its levels are less sure, since its starting structures and spins come from semilocal functionals, and a hybrid too can misplace such a shell."], "on DD-RSH-CAM": ["Our DFT code then relaxed the perfect cell and seven of the defect's structures in DD-RSH-CAM, on the same lattice but without dispersion forces. The perfect cell's atoms hardly moved. The valence-band top is the perfect cell's highest level, moved by DD-RSH-CAM's step from its k-point to the true top, and the gap of 2.0 eV is DD-RSH-CAM's by our DFT code. DD-RSH-CAM's share of exact exchange falls from 100% at short range to 13% at long range, which is the inverse of the crystal's electronic permittivity, and is half way between at 0.4 Å.", "At each structure's end our DFT code searched for a lower electronic state, with the net spin free. The atoms were held in that search, so it can miss a state that is lower only once they have moved. For the states that count it found none more than 0.03 eV lower.", "With r²SCAN+rVV10, VASP also relaxed the states that are stable or nearly so in a larger supercell, of 128 atoms whose images lie 18.4 Å apart, and corrected them likewise. That changed their energies by 0.00 eV at 0. Relaxations with four k-points were also run there, but one of them didn't finish, moved the far atoms too or let a carrier into a band, so these energies are the one k-point's. DD-RSH-CAM wasn't run in that cell, and its energies at those charges are given the same changes. Any other charge takes the change of the nearest one that was repeated.", "The defect is neutral at every Fermi level, with no level found in the gap. No positive state was found to be stable in the gap. No negative state was found to be stable in the gap.", "Counting from the valence-band top, the study from r²SCAN+rVV10's energies, in HSE06's gap of 1.6 eV, has no level in the gap.", "At a charge of 0, with five unpaired electrons and 96% of the atoms' spin on one Mn, it has 4 Te at 2.79 Å, where Cd had 4 Te at 2.82 Å.", "In DD-RSH-CAM some of the charge is in a band at a charge of +3, +2 and +1, so those are left out.", "The defect's own relaxation in DD-RSH-CAM gained 0.02 eV at 0.", "Where Mn has a partly filled d or f shell, its levels are less sure, since its starting structures and spins come from semilocal functionals, and a hybrid too can misplace such a shell.", "These further numbers aren't settled. A state at a charge of +1 isn't counted, since some of the charge is in a band. If it is counted, then by DD-RSH-CAM's own states, at +3, +2, +1 and 0, (+1/0) lies 0.03 eV above the valence-band top. The energy of so spread a hole depends on the cell. At its one k-point, the perfect crystal's highest filled level lies 0.10 eV below the valence-band top, and the hole gains up to 0.20 eV by exchange with itself."]}, "run_times": ["HSE06 single point, with a search for lower states, in our DFT code (54 atoms): 858 s on 8 vCPUs (Intel Xeon).", "HSE06 relaxation, with a search for lower states, in our DFT code, 8 runs (54 atoms): 650 to 5,654 s each on 8 vCPUs (AMD EPYC, Intel Xeon).", "HSE06 band edges of the host in our DFT code (2 atoms): 6 s on 16 vCPUs (AMD EPYC).", "DD-RSH-CAM single point, with a search for lower states, in our DFT code (54 atoms): 1,058 s on 8 vCPUs (Intel Xeon).", "DD-RSH-CAM relaxation, with a search for lower states, in our DFT code, 8 runs (54 atoms): 433 to 6,664 s each on 8 vCPUs (AMD EPYC, Intel Xeon).", "DD-RSH-CAM band edges of the host in our DFT code (2 atoms): 8 s on 16 vCPUs (AMD EPYC).", "HSE06 single point of a reference in our DFT code, 2 runs (2 to 29 atoms): 22 to 716 s each on 8 vCPUs (AMD EPYC).", "r²SCAN+rVV10 single point, with a search for lower states, in our DFT code, 2 runs (54 atoms): 197 to 201 s each on 8 vCPUs (AMD EPYC, Intel Xeon).", "r²SCAN+rVV10 single point of a reference in our DFT code, 2 runs (2 to 29 atoms): 5 to 79 s each on 8 vCPUs (AMD EPYC)."]}